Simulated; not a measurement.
{"material": "amorphous SiO₂/largely crystalline HfO₂ with an oxide layer of 50% Ba and 50% In, at 3.6×10¹⁴ cations/cm²", "family": "thinner and thicker dipole layers between amorphous silica and largely crystalline hafnia", "design": {"dopant": "Ba", "codopant": "In", "share": 50, "cations": 4}, "added_cations_1e14_per_cm2": {"Ba": 1.81, "In": 1.81}, "method": "Learned potentials made this structure. NEP89 quenched the two films, and PET-MAD relaxed them, and then, with every mass set to 25 u, melted the middle of the stack at 5000 K, held it at 3200 K for 4.5 ps, cooled it to 1400 K in 9 ps and then to 100 K, and relaxed it. r²SCAN at 500 eV (PAW, Γ point, dipole correction) then relaxed it for up to 12 steps, towards 0.12 eV/Å. Atoms tagged 0 stayed where the potentials put them, and those tagged 2 moved as one body. The undoped stacks' and crystalline oxides' values were calculated beforehand in the DFT code, with the same PAW files. A threshold shift is the vacuum step of a blank, which is the same stack with a layer of HfO₂, less this stack's. The blank's layer has as many cations as this one. What HSE06 adds to the blank is taken from a blank with eight. No cell was tested for whether bonds still join the silica to the hafnia.", "check_against_measurements": "At this dose the method failed its check. With La, Al and Y, mean shifts from the blank were 0.165 V off, where predicting no shift gives 0.166, though the three came out in the measured order. From the stack with no layer, which wasn't the check's zero, they were 0.05 V off. The measured values were interpolated or scaled from other doses, and the other elements and quantities are unchecked at this one. No measured shift was compared for Ba. No measured shift was compared for In.", "limits": "There is no silicon channel, gate metal or fixed charge, and the layer was put at the interface by hand. The potentials have no explicit long-range electrostatics. PET-MAD's energies favour large dipoles more than r²SCAN's do, so it probably exaggerates differences between layers. The slab's free faces can set its gap. The melt's height is fixed by an assumed volume for each oxide, which the added thickness mostly repeats.", "note": "This is one small glass. Its step scatters from glass to glass by 0.6 to 1.2 V, depending on the layer, so only the mean of many is a prediction. A state's shares are as the DFT code divides it among the atoms, and another division would give other shares.", "zero_of_the_shifts": "The blank only adds HfO₂ to HfO₂, which should shift nothing, yet its vacuum step lies 0.21 ± 0.05 V from that of the stack with no layer, for an unknown cause. So the zero of these shifts is unsure by about that much, and those from the blank were mostly more negative than the measured ones.", "threshold_shift_of_all_cells_V": {"mean": -0.468, "standard_error": 0.082, "cells": 128, "mean_from_the_stack_with_no_layer": -0.255}, "r2SCAN": {"vacuum_step_hafnia_less_silica_eV": -2.53, "slab_gap_eV": 3.286, "highest_filled_state_shares": {"Si": 0.04, "O": 0.94, "Hf": 0.0, "Ba": 0.01, "In": 0.0}, "lowest_empty_state_shares": {"Si": 0.0, "O": 0.39, "Hf": 0.6, "Ba": 0.0, "In": 0.0}, "threshold_shift_V": 0.314, "largest_force_left_eV_per_angstrom": 0.826, "dopants": {"Ba": {"effective_coordination_number": 4.71, "oxygen_bond_angstrom": 2.658, "share_of_its_oxygens_on_Si": 0.82, "share_of_its_oxygens_on_Hf": 0.45}, "In": {"effective_coordination_number": 4.0, "oxygen_bond_angstrom": 2.059, "share_of_its_oxygens_on_Si": 0.75, "share_of_its_oxygens_on_Hf": 0.25}}, "Si_O_Si_bridges": 41, "oxygens_on_one_Si": 14, "O_O_bonds": 0}, "structure_from_the_learned_potentials": {"cell_angstrom": [10.5, 10.5, 28.0], "elements": "Si O Si Si Si O O Si O O Si O O O O O Si O Si O O O O Si O Si Si O O O O Si O O O Si Si Si O O O Si Si Si Si O Si O O O O O O Si O O Si O O O O O O O O O Si O O Si O O Hf Hf O O O O Hf O Hf O O O O O O O Hf O O O O Hf Hf O O O Hf Hf O O Hf Hf O O O Hf O O O O O O O Hf Hf O Hf O O O O O O O O Hf O Hf O Hf Hf O O Hf O Hf O Hf O Hf Hf O Ba O O O In In Ba O O", "tags": "000101000001100001110101011000110100001110110110101011000011010011101011212221211122111211212222122122212211221122212211112211121211211221221111111111111", "positions_angstrom": [[4.517, 4.554, 6.173], [3.075, 4.313, 6.867], [4.161, 9.939, 6.191], [5.538, 5.281, 15.342], [8.043, 7.101, 6.256], [4.154, 0.83, 10.239], [4.951, 3.144, 5.517], [3.866, 0.668, 8.671], [1.1, 3.578, 8.533], [8.564, 9.489, 8.622], [5.426, 1.963, 6.534], [7.72, 0.932, 10.163], [6.955, 3.067, 12.559], [9.339, 2.092, 8.262], [1.422, 2.11, 6.426], [8.844, 5.83, 5.66], [1.598, 0.598, 7.007], [5.307, 9.569, 15.865], [3.346, 0.074, 11.553], [0.328, 5.322, 18.27], [9.036, 8.365, 6.318], [3.28, 5.661, 10.985], [6.899, 2.22, 7.099], [9.963, 2.509, 14.451], [2.257, 0.732, 8.485], [7.002, 4.646, 12.809], [8.251, 9.921, 10.17], [7.51, 6.721, 7.754], [4.508, 1.939, 7.888], [8.569, 0.456, 6.365], [0.705, 5.191, 11.608], [0.649, 9.045, 11.468], [5.689, 4.797, 7.28], [5.75, 5.45, 12.124], [2.621, 10.382, 5.971], [6.006, 6.187, 8.053], [9.541, 4.578, 6.375], [8.461, 1.982, 6.88], [5.595, 6.014, 9.599], [7.077, 8.993, 10.945], [9.715, 9.589, 10.892], [9.264, 9.726, 7.155], [4.855, 5.148, 10.769], [1.907, 6.322, 11.625], [1.624, 3.633, 6.98], [3.368, 8.398, 15.027], [5.868, 9.419, 11.987], [5.227, 0.574, 5.719], [8.476, 5.193, 12.275], [0.638, 4.596, 6.116], [6.11, 0.452, 12.397], [5.017, 7.252, 7.332], [1.817, 10.146, 11.182], [4.992, 8.381, 14.739], [9.304, 4.631, 8.009], [4.519, 5.859, 5.182], [5.155, 7.275, 5.705], [0.322, 10.137, 7.199], [0.399, 8.758, 13.046], [3.389, 1.106, 12.742], [6.736, 7.377, 5.321], [2.117, 7.596, 17.102], [4.384, 8.617, 5.284], [4.37, 9.854, 7.83], [10.154, 3.32, 13.029], [9.624, 3.572, 10.444], [9.818, 4.369, 11.843], [8.979, 3.137, 5.858], [1.283, 7.628, 10.883], [10.008, 3.449, 8.894], [2.221, 6.518, 13.191], [5.35, 2.25, 16.976], [3.795, 2.855, 21.297], [2.064, 6.444, 18.733], [9.038, 1.444, 20.812], [3.797, 1.482, 22.772], [2.048, 3.973, 20.995], [5.801, 8.571, 13.368], [0.296, 2.858, 21.293], [7.383, 2.402, 19.198], [3.753, 8.981, 17.332], [2.244, 2.846, 17.245], [5.544, 1.444, 20.811], [3.793, 6.742, 22.743], [9.007, 7.693, 17.228], [0.348, 7.808, 19.162], [5.578, 7.836, 17.463], [2.05, 9.229, 20.983], [5.804, 6.319, 18.702], [7.023, 0.01, 18.265], [7.296, 4.303, 22.816], [1.251, 5.386, 15.674], [3.792, 4.3, 22.818], [0.298, 8.113, 21.264], [5.544, 5.451, 22.381], [9.044, 3.97, 21.001], [0.377, 0.129, 19.084], [3.801, 9.538, 22.802], [9.048, 0.188, 22.389], [0.273, 9.12, 17.553], [5.543, 3.97, 21.006], [0.298, 4.303, 22.81], [7.298, 8.109, 21.268], [4.074, 3.722, 17.266], [0.295, 6.742, 22.735], [5.541, 6.698, 20.789], [3.871, 2.607, 19.17], [9.051, 6.415, 18.741], [5.553, 9.227, 20.986], [2.048, 6.702, 20.785], [3.981, 0.1, 18.549], [3.738, 5.317, 18.54], [7.293, 1.484, 22.773], [0.3, 9.54, 22.802], [0.297, 1.484, 22.763], [9.053, 1.179, 18.706], [3.8, 8.11, 21.265], [7.293, 6.743, 22.744], [5.644, 1.369, 18.726], [3.594, 7.917, 19.141], [0.96, 2.469, 15.07], [0.333, 8.583, 15.568], [9.04, 6.699, 20.786], [7.302, 9.539, 22.807], [7.493, 5.273, 18.76], [5.328, 6.828, 15.045], [9.23, 10.356, 17.167], [2.047, 5.451, 22.374], [7.754, 9.289, 15.177], [7.293, 2.856, 21.299], [10.455, 2.571, 18.446], [7.36, 8.936, 17.073], [9.045, 5.45, 22.376], [4.228, 4.29, 15.205], [7.361, 7.8, 19.194], [5.55, 0.188, 22.39], [2.051, 1.446, 20.81], [0.478, 3.812, 16.693], [9.048, 9.228, 20.984], [2.051, 0.188, 22.388], [6.792, 4.792, 14.434], [2.114, 1.201, 18.57], [1.675, 7.238, 14.975], [5.728, 5.099, 16.951], [6.557, 1.425, 14.703], [4.861, 3.56, 10.538], [4.302, 9.232, 11.509], [9.256, 3.358, 15.676], [9.543, 9.614, 14.316], [6.156, 1.984, 10.966], [2.608, 3.387, 13.274], [1.998, 10.222, 17.164], [9.202, 1.133, 14.149]]}, "structure_after_r2SCAN": {"cell_angstrom": [10.5, 10.5, 28.0], "elements": "Si O Si Si Si O O Si O O Si O O O O O Si O Si O O O O Si O Si Si O O O O Si O O O Si Si Si O O O Si Si Si Si O Si O O O O O O Si O O Si O O O O O O O O O Si O O Si O O Hf Hf O O O O Hf O Hf O O O O O O O Hf O O O O Hf Hf O O O Hf Hf O O Hf Hf O O O Hf O O O O O O O Hf Hf O Hf O O O O O O O O Hf O Hf O Hf Hf O O Hf O Hf O Hf O Hf Hf O Ba O O O In In Ba O O", "tags": "000101000001100001110101011000110100001110110110101011000011010011101011212221211122111211212222122122212211221122212211112211121211211221221111111111111", "positions_angstrom": [[4.517, 4.554, 6.173], [3.075, 4.313, 6.867], [4.161, 9.939, 6.191], [6.383, 5.332, 15.408], [8.043, 7.101, 6.256], [4.292, 0.753, 10.211], [4.951, 3.144, 5.517], [3.866, 0.668, 8.671], [1.1, 3.578, 8.533], [8.564, 9.489, 8.622], [5.426, 1.963, 6.534], [8.254, 0.919, 10.422], [7.423, 3.128, 12.707], [9.339, 2.092, 8.262], [1.422, 2.11, 6.426], [8.844, 5.83, 5.66], [1.598, 0.598, 7.007], [5.6, 9.465, 15.695], [3.604, -0.061, 11.522], [1.44, 5.192, 18.592], [9.036, 8.365, 6.318], [3.742, 5.661, 11.378], [6.899, 2.22, 7.099], [10.773, 2.725, 14.679], [2.257, 0.732, 8.485], [7.596, 4.726, 12.825], [8.588, 9.865, 10.202], [7.51, 6.721, 7.754], [4.508, 1.939, 7.888], [8.569, 0.456, 6.365], [1.212, 4.899, 11.42], [0.938, 8.936, 11.489], [5.689, 4.797, 7.28], [6.323, 5.513, 12.148], [2.621, 10.382, 5.971], [6.006, 6.187, 8.053], [9.541, 4.578, 6.375], [8.461, 1.982, 6.88], [5.728, 5.997, 9.625], [7.366, 9.022, 10.93], [10.056, 9.349, 10.727], [9.264, 9.726, 7.155], [5.265, 5.165, 10.931], [2.21, 6.137, 11.824], [1.624, 3.633, 6.98], [3.91, 8.11, 14.28], [6.228, 9.45, 12.005], [5.227, 0.574, 5.719], [9.046, 5.197, 12.232], [0.638, 4.596, 6.116], [6.369, 0.506, 12.436], [5.017, 7.252, 7.332], [2.145, 9.921, 11.048], [5.476, 8.284, 14.583], [9.304, 4.631, 8.009], [4.519, 5.859, 5.182], [5.155, 7.275, 5.705], [0.322, 10.137, 7.199], [0.654, 8.934, 13.054], [3.539, 0.933, 12.733], [6.736, 7.377, 5.321], [3.303, 7.693, 17.216], [4.384, 8.617, 5.284], [4.37, 9.854, 7.83], [10.655, 3.358, 13.176], [9.805, 3.46, 10.495], [10.296, 4.237, 11.849], [8.979, 3.137, 5.858], [1.576, 7.445, 11.138], [10.008, 3.449, 8.894], [2.201, 6.12, 13.457], [6.556, 2.226, 17.099], [5.037, 2.741, 21.42], [3.194, 6.347, 18.762], [10.28, 1.33, 20.934], [5.039, 1.369, 22.894], [3.29, 3.859, 21.118], [6.488, 8.593, 13.361], [1.538, 2.745, 21.415], [8.633, 2.364, 19.33], [4.944, 8.997, 17.592], [3.414, 2.728, 17.314], [6.786, 1.331, 20.934], [5.035, 6.629, 22.865], [10.29, 7.594, 17.384], [1.609, 7.736, 19.286], [6.837, 7.999, 17.51], [3.292, 9.116, 21.106], [6.86, 6.4, 18.75], [8.277, -0.006, 18.457], [8.538, 4.19, 22.938], [2.579, 5.379, 16.275], [5.034, 4.187, 22.94], [1.541, 7.999, 21.386], [6.786, 5.337, 22.504], [10.286, 3.856, 21.123], [1.554, 0.033, 19.239], [5.043, 9.425, 22.924], [10.29, 0.075, 22.512], [1.548, 9.074, 17.7], [6.785, 3.857, 21.128], [1.54, 4.189, 22.933], [8.54, 7.996, 21.39], [5.213, 3.659, 17.369], [1.537, 6.629, 22.858], [6.783, 6.584, 20.912], [5.073, 2.551, 19.286], [10.172, 6.28, 18.885], [6.795, 9.114, 21.109], [3.29, 6.589, 20.908], [5.227, 0.066, 18.766], [4.871, 5.222, 18.677], [8.535, 1.371, 22.895], [1.542, 9.427, 22.924], [1.539, 1.37, 22.885], [10.259, 1.094, 18.847], [5.042, 7.997, 21.388], [8.535, 6.629, 22.866], [6.879, 1.361, 18.854], [4.935, 7.717, 19.263], [1.829, 2.634, 15.133], [1.405, 8.654, 15.659], [10.282, 6.586, 20.909], [8.544, 9.426, 22.929], [8.527, 5.276, 18.84], [5.852, 6.829, 15.199], [10.469, 10.285, 17.282], [3.289, 5.337, 22.497], [8.612, 9.417, 15.471], [8.535, 2.743, 21.421], [11.743, 2.47, 18.664], [8.712, 8.872, 17.336], [10.287, 5.337, 22.499], [5.25, 4.134, 15.313], [8.581, 7.758, 19.317], [6.792, 0.075, 22.513], [3.293, 1.333, 20.932], [1.62, 3.754, 16.918], [10.29, 9.114, 21.107], [3.293, 0.075, 22.51], [7.624, 5.074, 14.42], [3.296, 1.196, 18.725], [2.506, 7.089, 15.118], [6.728, 5.202, 16.993], [7.319, 1.146, 14.738], [5.272, 3.549, 10.784], [4.68, 9.182, 11.587], [10.315, 3.645, 15.966], [10.477, 9.822, 14.681], [6.69, 2.035, 11.072], [3.504, 3.236, 13.248], [3.211, 10.247, 17.349], [9.989, 1.324, 14.619]]}, "run_times": ["melt and quench of 2 cells with the learned potential PET-MAD, 64 runs (153 atoms): 2,117 to 4,718 s each on 4 vCPUs (AMD EPYC, Intel Xeon).", "r²SCAN relaxation, 128 runs (153 atoms): 93 to 873 s each on 16 vCPUs (AMD EPYC, Intel Xeon).", "HSE06 single point, 4 runs (153 atoms): 339 to 853 s each on 16 vCPUs (AMD EPYC, Intel Xeon)."]}